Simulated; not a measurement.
{"formula": "Er2Ru3Ge5", "space_group": "Ibam", "property": "surface energy and work function", "of": {"face": "(1 1 0)", "terminations": ["half a plane of Er, with Ge at 0.31 Å beneath it as cut", "half a plane of Er, with 2 Ge at 0.60 Å beneath it as cut"]}, "method": {"name": "r²SCAN on a slab", "program": "our DFT code", "known_error": "In our r²SCAN tests, work functions were 0.2 eV too low on average and up to 0.7 (37 faces of 16 crystals), and five elements' mean surface energies within 21% of measurement; compounds' are untested."}, "notes": ["The surface stress is rough: in our test on one face of a metal, it went from 0.8 to 1.9 N/m with the mesh and the thickness.", "The cut leaves half of one plane on each side, and a face that ends in a whole plane can have very different values.", "The cut breaks 17.8 Er–Ge (2.97 to 3.42 Å), 11.1 Ru–Ge (2.39 to 2.57 Å), 6.7 Er–Ru (3.15 to 3.16 Å) and 4.4 Ge–Ge (2.68 Å) bonds per nm², for the two new faces together.", "The slab's two sides differ, so its energy and stress are their means, and any pair of numbers is in the order of the terminations.", "The slab is bare and stoichiometric. A learned potential (PET-OMat) chose its cut and starting positions, from which r²SCAN relaxed it, with its middle held. A reconstruction may have been missed, and no other thickness was tried.", "The remaining notes are on the crystal's structure and ground state.", "Er is calculated as trivalent, with its 4f electrons held in the core, so their moment and levels are left out. Its PAW file is pslibrary's, regenerated with an added f projector that was set by agreement with VASP."], "caution": "The crystal's structure or ground state is in some doubt; see the notes after the results.", "structure": {"cell": {"a": 9.764, "b": 12.407, "c": 5.707}, "sites": [["Er", "8j", 0.2308, 0.3596, 0], ["Ru", "4a", 0, 0, 0.25], ["Ru", "8j", 0.0915, 0.6478, 0], ["Ge", "4b", 0.5, 0, 0.25], ["Ge", "8g", 0, 0.2068, 0.25], ["Ge", "8j", 0.1758, 0.0877, 0]], "relaxed_in": "r²SCAN", "starting_structure": "a calculated one from the Materials Project", "slab": {"atoms": 80, "thickness_A": 15.3, "surface_cell": {"a": 8.39, "b": 11.41, "gamma": 109.9}}}, "values": {"mean_surface_energy_J_per_m2": 1.66, "work_function_eV": [3.82, 4.22], "mean_tensile_surface_stress_averaged_over_directions_N_per_m": 1.6, "outer_atoms_move_out_from_slab_middle_A": [{"Er": -0.15}, {"Er": -0.31}]}, "ground_state": {"method": "r²SCAN", "program": "our DFT code", "energy_above_hull_meV_per_atom": 0, "magnetic_order_without_4f_moments": "none"}, "notes_on_the_results": {"notes": ["Another cut of this face gives 1.67 J/m², as the mean of its two sides.", "The remaining notes are on the crystal's structure and ground state.", "Learned potentials relaxed some other structures of this formula and put them higher, and DFT didn't calculate them, so one may still be lower."]}, "run_times": {"this_property": ["The learned potential PET-OMat, first guess at the structure, which DFT may not use (20 atoms): 10 s on 4 vCPUs (Intel Xeon).", "The learned potential PET-OMat, screening and relaxations of candidate slabs, 3 runs (at most 112 atoms): from 1.9 min (1 face) to 3.2 min (13 faces) on 16 vCPUs, summing to 7.5 min.", "Our DFT code, r²SCAN relaxation in a fixed cell, 4 runs (cell with vacuum): from 88 s (40 atoms, 49 k-points, 7 steps) to 10 min (80 atoms, 20 k-points, 9 steps) on 16 vCPUs, summing to 17 min.", "Our DFT code, r²SCAN single point, 8 runs: from 38 s (20 atoms, 686 k-points) to 6.8 min (80 atoms, 35 k-points, cell with vacuum) on 16 vCPUs, summing to 21 min.", "Together these used 12 vCPU-hours.", "These runs were for 4 cuts of its faces together."]}}